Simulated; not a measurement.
{"formula": "CdFe2AsO4", "space_group": "C2/c", "property": "magnetic ground state among collinear orders", "method": {"name": "r²SCAN+U (U = 2.5 eV on Fe)", "program": "dft", "known_error": "On oxides and halides with a U in our tests, it told rightly whether a magnet has a net moment or is an antiferromagnet in 158 of 184, missed measured ordered moments by 0.3 μB on average, and gave an order to 10 of 11 that really have none. Its competing phases and elements may have used any of our builds. Put on one zero, their energies agreed within 0.13 meV per atom in nine of ten, but about one magnetic run in fifty ended in another state."}, "notes": ["The moments are spins alone, and a site's is that within a sphere whose radius is about 0.4 of its atom's shortest bond.", "A label such as Fe1 counts that element's sites, in the structure's order.", "In our tests on oxides, the gap in r²SCAN with a U missed measured ones by 0.5 eV on average, and was about as often too wide as too narrow."], "caution": "Some of these results are doubtful; see the notes after them.", "values": {"magnetic_order": "antiferromagnetic", "kind_of_order_is_decided_in_this_method": true, "net_moment_μB_per_formula_unit": 0.0, "site_moments_μB": {"Fe1": [3.34, -3.34], "Fe2": [3.34, -3.34], "As": [0.06, -0.06], "O1": [0.05, -0.05]}, "list_of_orders": [{"order": "the ground state's order (spins opposed in none of the Fe1–Fe2 pairs at 3.06 Å, all of the Fe1–Fe1 pairs at 3.12 Å and all of the Fe2–Fe2 pairs at 3.55 Å)", "energy_meV_per_magnetic_atom": -9.7}, {"order": "spins opposed in half of the Fe1–Fe2 pairs at 3.06 Å, all of the Fe1–Fe1 pairs at 3.12 Å and all of the Fe2–Fe2 pairs at 3.55 Å", "energy_meV_per_magnetic_atom": -6.3}, {"order": "spins opposed in half of the Fe1–Fe2 pairs at 3.06 Å, all of the Fe1–Fe1 pairs at 3.12 Å and none of the Fe2–Fe2 pairs at 3.55 Å", "energy_meV_per_magnetic_atom": -5.6}, {"order": "parallel spins", "energy_meV_per_magnetic_atom": 0}, {"order": "spins opposed in all of the Fe1–Fe2 pairs at 3.06 Å, none of the Fe1–Fe1 pairs at 3.12 Å and none of the Fe2–Fe2 pairs at 3.55 Å", "energy_meV_per_magnetic_atom": 5.5}]}, "structure": {"cell": {"a": 8.469, "b": 8.846, "c": 6.251, "beta": 124.76}, "sites": [["Cd", "4c", 0.25, 0.25, 0], ["Fe", "4a", 0, 0, 0], ["Fe", "4d", 0.25, 0.25, 0.5], ["As", "4b", 0, 0.5, 0], ["O", "8f", 0.0269, 0.2574, 0.5239], ["O", "8f", 0.2056, 0.012, 0.3767]], "relaxed_in": "r²SCAN+U (U = 2.5 eV on Fe)", "starting_structure": "a calculated one from the Alexandria database"}, "ground_state": {"method": "r²SCAN+U", "program": "dft", "energy_above_hull_meV_per_atom": 351}, "notes_on_the_results": {"notes": ["By their coarse meshes of k-points, the list's energies can be several meV off.", "With no atom moved, an order that alternates from cell to cell lies 1.1 meV per Fe lower than the order that the search found.", "Spins are parallel out to 3.06 Å, and opposed in all of the Fe1–Fe1 pairs at 3.13 Å and in all of the Fe1–Fe2 pairs at 3.41 Å. The spins form alternating (001) layers, 2.6 Å apart.", "This is the lowest state found from 15 collinear starts. The list's distances and energies, per Fe, are from rougher runs with fewer k-points, on the structure relaxed from parallel spins. With the two compared states relaxed and with the full k-points, this state lies 3.8 meV per Fe below parallel spins. The list leaves out further states, from −2.1 up.", "The electrons with a U may settle in several states, and this is the lowest that a search found in this cell."]}}